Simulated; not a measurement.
{"formula": "CoI2", "space_group": "P-3m1", "property": "relaxed structure and ground state", "method": {"name": "B3LYP", "program": "dft", "in_general": "The crystal is relaxed with density functional theory in a plane-wave PAW code, using B3LYP, a hybrid functional that was fitted to molecules, with a fifth of exact exchange, with spin. DFT starts from a learned potential's guess (PET-MAD or PET-OMat) where that lies near the starting structure, and from the starting structure too where the guess goes far. A few collinear magnetic orders are tried wherever a moment survives, and the relaxation keeps the starting symmetry unless such an order lowers it. All this is at 0 K, for perfectly ordered crystals, without zero-point energy, spin–orbit coupling, a Hubbard U or long-range dispersion forces. Here r²SCAN relaxes each crystal first and searches its magnetic orders. B3LYP then relaxes it again on a coarser k-mesh, and its energy is corrected to the usual mesh by the change that r²SCAN shows between the two. In HSE06, where we tested it, that leaves an error of about 2 meV per atom in an insulator, and up to 20 in a metal. Where both functionals give a crystal no moments and a gap of over 0.15 eV, and r²SCAN shows that the coarser mesh displaces its structure, that is corrected in the same way.", "caveats": ["The hcp Co that was compared keeps the crystal's symmetry. In our tests in HSE06, a state of its d orbitals with lower symmetry lay up to 0.11 eV per atom below that, though still above fcc Co.", "Spin–orbit coupling, which is left out, may narrow this gap. In our tests on 207 iodides, pooled over methods from PBE and r²SCAN to hybrids and G₀W₀, it took 0.2 eV off the gap in the median, and up to 0.5."]}, "notes": ["The hcp Co that was compared keeps the crystal's symmetry. In our tests in HSE06, a state of its d orbitals with lower symmetry lay up to 0.11 eV per atom below that, though still above fcc Co."], "caution": "Some of these results are doubtful; see the notes after them.", "values": {"volume_Å3_per_atom": 49.62, "density_g_per_cm3": 3.49, "formation_energy_eV_per_atom": -0.522, "band_gap_eV": 2.85, "least_direct_gap_eV": 2.89, "magnetic_order": "antiferromagnetic", "net_spin_moment_μB_per_formula_unit": 0.0, "largest_atomic_spin_moment_μB": 2.61}, "structure": {"cell": {"a": 4.154, "c": 9.961}, "sites": [["Co", "1a", 0, 0, 0], ["I", "2d", "1/3", "2/3", 0.1572]], "relaxed_in": "B3LYP", "starting_structure": "a calculated one from the Materials Project", "before_relaxation": {"space_group": "P-3m1", "cell": {"a": 3.892, "c": 6.634}, "sites": [["Co", "1a", 0, 0, 0], ["I", "2d", "1/3", "2/3", 0.2228]]}}, "measured": ["Measured at an unlisted temperature: a = 3.960 Å and c = 6.650 Å (Wyckoff, Crystal Structures, volume 1, 1963; COD 9009100). The relaxed volume is 64.8% larger. Only the cell is compared, since that entry's coordinates are uncertain."], "notes_on_the_results": {"notes": ["Relaxed CoI₂: space group P-3m1, 3 atoms in the primitive cell, 49.62 Å³ per atom, 3.49 g/cm³", "Neighbours: Co has 6 I at 2.86 Å [CoI₆ octahedron]. I has 3 Co at 2.86 Å.", "The strongest bonds, judged by their lengths, form layers, and the shortest contact between those is I–I at 7.24 Å.", "Formation energy: −0.522 eV per atom, from ferromagnetic fcc Co (space group Fm-3m; B3LYP puts this form 191 meV per atom lower than hcp Co) and solid I₂ (space group Cmce).", "Magnetism: antiferromagnetic, with no net moment. Spins are opposed in 1/3 of the Co–Co pairs at 4.15 Å. The spins form (012) layers 2.9 Å apart, two up and two down. The moments within atomic spheres, whose radii are about 0.4 of each atom's shortest bond and so grow with it, are Co ±2.61; I ±0.12 and ±0.04 μB. r²SCAN searched the magnetic orders from 23 collinear starts, and its best with opposed spins was then relaxed in B3LYP, as were parallel spins. In B3LYP it lies 2.4 meV per Co below them, give or take 12 on these k-meshes, which is too little to rank them. So that difference isn't given as the energy between orders.", "This order strains the crystal by up to 0.5% and shifts atoms by up to 0.02 Å, which is averaged out in the structure above.", "r²SCAN had relaxed the crystal to 32.63 Å³ per atom.", "Band gap (B3LYP): 2.85 eV, indirect. The least direct gap is 2.89 eV. That is in the zone of the magnetic cell, which is 4 times as large as the crystal's primitive cell and folds its bands. Spin–orbit coupling, which is left out, may narrow this gap. In our tests on 207 iodides, pooled over methods from PBE and r²SCAN to hybrids and G₀W₀, it took 0.2 eV off the gap in the median, and up to 0.5. On this structure r²SCAN's gap is 1.25 eV, and its least direct gap is 1.30 eV."], "on_the_method": {"caveats": ["Its layers, chains or molecules are all but unbound in this functional, so its volume probably depends on where the relaxation stopped."]}}, "run_times": {"this_calculation": ["r²SCAN single point, 28 runs: from 3 s (3 atoms, 243 k-points, light settings) to 48 s (12 atoms, 15 k-points, spin-polarised) on 4 vCPUs, summing to 7.8 min.", "r²SCAN single point, 8 runs (12 atoms, spin-polarised): from 14 s (72 k-points, light settings) to 89 s (81 k-points) on 16 vCPUs, summing to 4.6 min.", "r²SCAN relaxation, 5 runs (spin-polarised): from 31 s (3 atoms, 450 k-points, 5 steps) to 2.4 min (6 atoms, 144 k-points, 10 steps) on 4 vCPUs, summing to 5.9 min.", "r²SCAN relaxation, 6 runs (spin-polarised): from 25 s (6 atoms, 288 k-points, 2 steps) to 8.8 min (12 atoms, 50 k-points, 12 steps) on 16 vCPUs, summing to 17 min.", "r²SCAN relaxation, with its SCF unconverged (12 atoms, 50 k-points, spin-polarised): 60 s on 16 vCPUs (AMD EPYC).", "B3LYP single point, 4 runs (spin-polarised): from 19 s (3 atoms, 4×4×4 k-mesh) to 8.8 min (12 atoms, 16 k-points) on 16 vCPUs, summing to 18 min.", "PBEsol+U single point, 4 runs (spin-polarised): from 2 s (3 atoms, 36 k-points) to 15 s (12 atoms, 8 k-points) on 4 vCPUs (AMD EPYC), summing to 28 s.", "PBEsol+U search for the lowest filling of the orbitals, 2 runs (spin-polarised, light settings): 4 s (3 atoms, 36 k-points) and 31 s (12 atoms, 8 k-points) on 4 vCPUs (AMD EPYC).", "B3LYP relaxation, 4 runs (spin-polarised): from 63 s (3 atoms, 50 k-points, 4 steps) to 97 min (12 atoms, 16 k-points, 18 steps) on 16 vCPUs (AMD EPYC), summing to 2.4 h.", "r²SCAN single point with band energies, 2 runs (12 atoms, 81 k-points, spin-polarised): 82 s (bands at 68 k-points) and 2.3 min (bands at 33 k-points) on 16 vCPUs.", "B3LYP single point with band energies (12 atoms, 18 k-points, bands at 7 k-points, spin-polarised): 8.7 min on 32 vCPUs (Intel Xeon).", "Together these used 55 vCPU-hours."]}}